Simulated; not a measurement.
{"formula": "Mg2BrCl3", "space_group": "R-3m", "property": "electric field gradients and quadrupole couplings", "method": {"name": "r²SCAN+rVV10", "program": "dft", "known_error": "In our tests on 74 crystals, 83 quadrupole couplings of various elements lay typically 10% from the measured ones, and within 25% four times in five, though small ones can be far off."}, "notes": ["The gradients are for atoms at rest. Vzz is the tensor's principal value of largest size. A coupling is the size of eQVzz/h, for the isotope's tabulated quadrupole moment Q (Stone, IAEA, INDC(NDS)-0833, 2021). A site's number counts its element's sites in the structure's order.", "The remaining notes are on the crystal's structure and ground state.", "The gap of a halide in r²SCAN+rVV10 is typically 25 to 35% too narrow, by our tests."], "values": {"sites": {"Mg1": {"Vzz_1e21_V_per_m2": 0.38, "asymmetry": 0.0, "isotope": "25Mg", "quadrupole_coupling_size_MHz": 1.84, "highest_NQR_line_MHz": 0.552}, "Mg2": {"Vzz_1e21_V_per_m2": -0.194, "asymmetry": 0.7, "isotope": "25Mg", "quadrupole_coupling_size_MHz": 0.936, "highest_NQR_line_MHz": 0.26}, "Br": {"Vzz_1e21_V_per_m2": -0.42, "asymmetry": 0.0, "isotope": "79Br", "quadrupole_coupling_size_MHz": 3.12, "highest_NQR_line_MHz": 1.56}, "Cl": {"Vzz_1e21_V_per_m2": -2.62, "asymmetry": 0.35, "Vzz_axis": "along c", "isotope": "35Cl", "quadrupole_coupling_size_MHz": 5.17, "highest_NQR_line_MHz": 2.64}}}, "structure": {"cell": {"a": 7.346, "c": 18.01}, "sites": [["Mg", "3a", 0, 0, 0], ["Mg", "9e", 0.5, 0, 0], ["Br", "6c", 0, 0, 0.2459], ["Cl", "18h", 0.1657, 0.8343, 0.5921]], "relaxed_in": "r²SCAN+rVV10", "starting_structure": "a calculated one from the Alexandria database"}, "ground_state": {"method": "r²SCAN+rVV10", "program": "dft", "energy_above_hull_meV_per_atom": 5, "magnetic_order": "none"}, "notes_on_the_results": {"notes": ["By Löwdin's projections, Cl's p orbital along the axis of Vzz holds 1.93 electrons, and the two across it 1.90 each on average. These counts move charge from anions to cations, so they compare only between sites with like neighbours, and to about 0.03 electron. In our tests an imbalance of under 0.2 electron followed the gradient poorly."]}, "run_times": {"this_property": ["r²SCAN+rVV10 single point with electric field gradients (12 atoms, 5×5×5 k-mesh): 17 s on 4 vCPUs (Intel Xeon).", "r²SCAN+rVV10 single point (12 atoms, 5×5×5 k-mesh): 20 s on 4 vCPUs (Intel Xeon).", "Together these used 2.5 vCPU-minutes."]}}